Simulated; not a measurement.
{"film": "amorphous In–Zn oxide (In:Zn = 5:1)", "defect": "one F in place of an O", "series": "F atoms in place of O in amorphous In–Zn oxide (In:Zn = 5:1), from site to site", "method": "Plane-wave PAW DFT in our DFT code, at the one k-point (¼, ¼, ¼) and at the film's own fixed lattice. r²SCAN found the structures, with the middle of a smooth cutoff at 330 eV in the searches and then at 540 eV. HSE06, DD-PBE0 and HISS are single points at those structures, at 510 eV. DD-PBE0 has 1/ε∞ = 0.244 of exact exchange, by the film's calculated ε∞, and HISS is a double range-separated hybrid. An even number of electrons was relaxed without spin, and then tested for a lower magnetic state in r²SCAN, but not in the hybrids. \"HSE06, relaxed\" is no single point, but has each structure converged again in HSE06. At each charge DFT relaxed starting structures about the site. Where a first round of those gave a form of the wanted sort, with an even number of electrons, a learned potential proposed more. The lowest form of that sort was taken, which needn't be the lowest in the cell. Where hops were searched, it then settled, step by step, into any lower minimum that it reaches with its charge kept, either over less than 0.2 eV or, if that minimum is no hop away, by a way no higher than its lowest hop. The film wasn't annealed about it. At +1 it's the ion F⁻ at the chosen O's site, or within 2.5 Å of it. At −1, r²SCAN searched for a form that traps two further electrons on metals, of which one lies within 4.2 Å of that site or of the ion. Where there is none, or the level (+1/−1) lies over the conduction edge, it's a shallow donor as far as this search shows, and any such trap is at most metastable. Its starts had the ion at or beside its site, so that form and level are for an ion that has had no time to diffuse away. Parting into a neutral vacancy and a distant ion is often lower, and is estimated apart, where both were calculated. That adds the vacancy's formation energy to that of the added ion that is its cell's lowest in r²SCAN, with no interaction or barrier. Charge 0 wasn't searched, since all three traps of one electron that we tested gave it to the band in a larger cell. A formation energy has the Fermi level at the same method's conduction edge, counts F from ½F₂ and O from ½O₂ at rest, and has Kumagai and Oba's correction for a charge's images. A level (q/q′) is the Fermi level at which those charges' lowest forms tie. Unless they say otherwise, levels are counted from the same method's conduction edge in the perfect cell, with its atoms at rest, so a positive one is in the band. The valence edge is that cell's highest filled level, and a level under it means that the holes would rather be in the band. Two charges' forms may lie at different places, and what is calculated from both then includes the energy of that move. The edges are from a 2×2×2 mesh through Γ. Electrons that spread over more than a quarter of the atoms are the band's, and give no value. Atoms' charges and spins, lengths and harmonic wavenumbers are r²SCAN's, the last with all but the defect's own atoms held. A free energy adds the ideal gases, those atoms' modes and an O₂'s spin states, less the chosen O's three modes for each O of the film that those atoms include or replace, and no other change in the film's vibrations or edges. To see whether the glass itself had relaxed, each of r²SCAN's forms was undone and relaxed, which can miss a gain. A form one hop away wasn't, and may include one. It's the end of a hop that was recorded, and others may end lower. In, Ga and Zn count as bonded to O, F or N within 2.65, 2.35 and 2.5 Å, and to Cl within 0.35 more. Two anions are bonded within 2.1 Å, or 2.3 with Cl. A metal's count of O leaves out an added O₂. Its bond to O is broken or made if it passes that length by 0.15 Å on both sides. Coordinates are in Å from the middle of the defect's anions, or from the O that has most of a lone hole, as are a form's distances to the chosen site and to other forms. The film's change leaves out any atom that is added or taken out, with its bonds.", "film's_making": "The film is modelled by 7 cubic, periodic and stoichiometric cells of 174 atoms, with no surface and no hydrogen of their own. A learned potential cooled each from a melt, at 30 K/ps from 1,900 to 700 K, at no pressure. Most compositions were cooled more slowly, but those like this one then tend to crystallise. 1 more of this film's cells was dropped for beginning to crystallise. r²SCAN relaxed the cells to zero pressure, though a cube keeps a shear stress of about 1 GPa, and aged them: it put a vacancy (neutral, and +2) or a proton at each O, or a hydride beside each metal atom, relaxed, undid that and relaxed again, and kept any form that was over 0.04 eV lower with no O–O or metal–metal bond. A wider search can still find lower ones. A sputtered or ALD film isn't made so, and its structure may differ.", "known_errors": "At 30 sites of ten such defects in three compositions, r²SCAN's search was repeated with up to twice the starts and other random shakes. Of their 55 forms, 51 kept their energy within 0.05 eV. The other four differed by 0.3 to 0.5 eV (20 to 35% of r²SCAN's mean gap), two each way, so a search can miss a lower form. The two that fell were among the five traps beside F or Cl, so the level (+1/−1) may well be too high, there by 0.15 eV. In cells four times as large, relaxed again in r²SCAN at the lower cutoff and with no new search, 55 formation energies moved by 0.13 eV, and 39 levels by 0.12 (root mean squares; both about 9% of that gap). Those of charged added O, of two holes and of two trapped electrons moved by up to 0.5. At the same structures, 16 r²SCAN levels differed in VASP by 0.04 eV, and 47 formation energies by 0.08 (root mean squares; 3 and 6% of that gap). From each method's conduction edge, 27 two-electron levels of added O, and of N, F or Cl in an O's place, lay on average 0.60 eV higher in r²SCAN than in the RPA with G₀W₀'s edge, and 0.42 higher in HSE06 (20 and 14% of G₀W₀'s gap). DD-PBE0's and HISS's differed from the RPA's by 2 and 4% of it (root mean squares).", "lab_check": "No energy or level of this defect in an amorphous film was compared with a measurement, so those and their trends with composition are unchecked. In crystals, the enthalpies of making ZnF₂ and GaF₃ from their metals' oxides and F₂, with O₂ given off, were compared with measured ones, at 298 K and with r²SCAN's harmonic modes. HSE06's were 2.5% off (0.05 eV for each F; a root mean square), within our bar of 0.2 eV, r²SCAN's and DD-PBE0's 3%, and HISS's 6%. In crystalline In₂O₃ and ZnO, r²SCAN's search found no form that traps further electrons. That agrees with measured films of In₂O₃ and (Mg,Zn)O, in which F is a shallow donor, though most of their F gives no carrier. HSE06's gap of amorphous InGaZnO₄ is 21% under measured ones, and DD-PBE0's and HISS's are 8 to 9% over.", "cell": {"atoms": "In60 Zn12 O102", "side_Å": 13.31, "film's_density_g/cm³": 6.63}, "site": "cell 2, site 88 (InZn2), an O that was chosen at random, apart from its cell's others", "that_O_in_the_perfect_film": {"its_metals_(and_how_many_O_each_has)": "Zn at 1.86 Å (4 O), Zn at 1.98 Å (4 O), In at 2.04 Å (5 O)", "Bader_charge_e": -1.28, "electron's_potential_energy_over_the_mean_at_O_eV": 0.45, "atoms_within_3.5_Å_of_it_xyz": "O 0.00 0.00 0.00; Zn -0.51 1.78 0.19; Zn -1.10 -0.23 -1.63; In 1.67 -0.77 0.87; O -1.55 -2.08 -1.38; O -2.38 1.60 1.00; O 2.97 -0.74 -0.74; O 0.36 -0.34 -3.14; O -0.23 2.91 -1.42; O -1.97 -1.94 1.73; O 1.10 -1.54 2.70; O -2.58 1.18 -1.79"}, "cell's_gap_eV": {"r²SCAN": 0.89, "HSE06": 1.91, "DD-PBE0": 2.54, "HISS": 2.81, "HSE06, relaxed": 1.98}, "calculated_static_permittivity_in_the_correction": 15.4, "charges": [{"charge": "+1", "starting_structures": "26", "it_is": "a fluoride ion", "its_anions": [{"atom": "F", "its_metals_(and_how_many_O_each_has)": "Zn at 1.98 Å (3 O), In at 2.10 Å (4 O)", "Bader_charge_e": -0.79}], "from_the_chosen_site_Å": 0.33, "film's_change": {"furthest_move": "In by 1.00 Å", "move_over_0.5_Å": "1 In, 2 O and 1 Zn", "bonds_broken": "2 In–O", "bonds_made": "1 In–O and 2 Zn–O"}, "atoms_within_3.5_Å_xyz": "F 0.00 0.00 0.00; Zn -0.74 1.81 -0.26; In 1.69 -1.02 0.70; Zn -1.61 -0.40 -2.34; O -2.42 1.52 0.70; O -1.55 -2.17 -1.60; O 2.81 -0.91 -0.99; O 0.96 -1.78 2.42; O -2.03 -2.07 1.47; O -0.25 2.72 -1.90; O -0.11 3.28 0.88; O 0.20 -0.50 -3.39; O 3.01 0.24 1.64", "its_own_atoms'_wavenumbers_cm⁻¹": [444, 199, 114], "formation_energy_eV": {"r²SCAN": -1.89, "HSE06": -1.77, "DD-PBE0": -1.48, "HISS": -1.43, "HSE06, relaxed": -1.74}, "of_which_the_images'_correction_in_r²SCAN_eV": 0.09, "to_add_for_a_free_energy_eV": {"against": "1 bar of F₂ and 0.2 bar of O₂", "100 °C": -0.08}}, {"charge": "−1", "starting_structures": "41, of which 29 shared their charge with a band, or had no bond to hold it", "it_is": "a fluoride ion, with two electrons trapped near it", "its_anions": [{"atom": "F", "its_metals_(and_how_many_O_each_has)": "In at 2.35 Å (5 O), Zn at 2.39 Å (4 O), In at 2.49 Å (5 O), In at 2.52 Å (3 O)", "Bader_charge_e": -0.84}], "trapped_electrons": {"of_the_highest_filled_level": "In with 3 O has 22% (and gains 0.65 e), Zn with 3 O has 21% (and gains 0.43 e)", "closest_of_those_metals": "In–Zn at 2.59 Å, against 3.42 in the perfect film"}, "from_the_chosen_site_Å": 3.22, "film's_change": {"furthest_move": "In by 0.77 Å", "move_over_0.5_Å": "1 In, 2 O and 1 Zn", "bonds_broken": "1 In–O", "bonds_made": "2 In–O and 1 Zn–O"}, "atoms_within_3.5_Å_xyz": "F 0.00 0.00 0.00; In -1.17 -2.02 0.28; Zn 2.31 0.15 0.62; In -0.68 0.65 2.31; In 0.85 -1.03 -2.14; O 1.30 1.67 1.47; O -0.54 -1.43 2.24; O -2.65 -0.56 0.33; In 0.49 2.76 -0.12; O 0.37 -2.69 -0.87; O 2.60 -0.66 -1.06; O -0.93 2.29 -1.57; O -1.48 2.24 1.26; Zn -0.95 0.67 -2.89; In -2.68 1.59 -0.32", "its_own_atoms'_wavenumbers_cm⁻¹": [264, 221, 193], "trapped_electrons'_Kohn–Sham_level_from_the_conduction_edge_eV": {"r²SCAN": -0.19, "HSE06": -0.69, "DD-PBE0": -1.29, "HISS": -1.16, "HSE06, relaxed": -0.75}, "formation_energy_eV": {"r²SCAN": -0.3, "HSE06": -0.27, "DD-PBE0": -0.57, "HISS": -0.48, "HSE06, relaxed": -0.28}, "of_which_the_images'_correction_in_r²SCAN_eV": 0.08, "to_add_for_a_free_energy_eV": {"against": "1 bar of F₂ and 0.2 bar of O₂", "100 °C": -0.07}}], "between_the_charges'_forms_in_r²SCAN_Å": {"+1 and −1": 2.9}, "levels_from_the_conduction_edge_eV": {"(+1/−1)": {"r²SCAN": 0.79, "HSE06": 0.75, "DD-PBE0": 0.46, "HISS": 0.47, "HSE06, relaxed": 0.73}}, "stablest_of_these_charges_at_the_conduction_edge,_before_any_hop": {"r²SCAN": "+1", "HSE06": "+1", "DD-PBE0": "+1", "HISS": "+1", "HSE06, relaxed": "+1"}, "those_methods_agree_on_it": true, "formation_energy_of_this_site's_bare_vacancy,_before_any_settling_elsewhere,_by_charge_eV": {"+2": {"r²SCAN": 2.62, "HSE06": 2.64, "DD-PBE0": 3.21, "HISS": 3.54, "HSE06, relaxed": 2.72}, "0": {"r²SCAN": 2.21, "HSE06": 2.02, "DD-PBE0": 2.02, "HISS": 2.33, "HSE06, relaxed": 2.05}}, "energy_of_filling_it_from_½F₂,_with_electrons_at_the_conduction_edge_eV": {"from charge 0 to +1": {"r²SCAN": -4.09, "HSE06": -3.79, "DD-PBE0": -3.51, "HISS": -3.76, "HSE06, relaxed": -3.79}, "from charge +2 to +1": {"r²SCAN": -4.5, "HSE06": -4.41, "DD-PBE0": -4.69, "HISS": -4.96, "HSE06, relaxed": -4.46}}, "if_it_parts_into_that_vacancy_and_a_distant_ion": {"added_ions_compared_in_this_cell": 2, "formation_energy_of_the_lowest_at_−1_eV": {"r²SCAN": -3.09, "HSE06": -2.97, "DD-PBE0": -3.26, "HISS": -3.72, "HSE06, relaxed": -2.98}, "its_sum_with_the_neutral_vacancy's_eV": {"r²SCAN": -0.88, "HSE06": -0.95, "DD-PBE0": -1.24, "HISS": -1.39, "HSE06, relaxed": -0.93}, "that_sum_over_the_searched_form_at_−1_eV": {"r²SCAN": -0.58, "HSE06": -0.67, "DD-PBE0": -0.67, "HISS": -0.91, "HSE06, relaxed": -0.65}, "level_(+1/−1)_with_that_sum,_from_the_conduction_edge_eV": {"r²SCAN": 0.5, "HSE06": 0.41, "DD-PBE0": 0.12, "HISS": 0.02, "HSE06, relaxed": 0.41}}, "notes": ["At charge +1, this is the form into which it settled while its hops were searched, 0.03 eV under the first search's lowest in r²SCAN. ", "At charge −1 the ion lies 3.2 Å from its site, so that form may be better seen as an added ion near a neutral vacancy.", "At charge −1, in r²SCAN, the highest filled level lies over the conduction edge or within 0.3 eV of it, so in a larger cell the band may take its electrons.", "At charge −1, the film doesn't go back once the defect is undone, but in r²SCAN stays 0.06 eV over where it began.", "In r²SCAN, HSE06, DD-PBE0, HISS and relaxed HSE06 it's a shallow donor here, unless the ion can leave its site behind, and this form at −1 is at most metastable."], "note_on_the_runs": "A run of rough relaxations has up to four, with the time of all and the steps of the longest.", "run_times": ["rough r²SCAN relaxations of a search, in our DFT code, 35 runs (174 atoms): 138 to 2,294 s each on 4 vCPUs (AMD EPYC, AMD EPYC 9755, Intel Xeon).", "relaxations with a learned potential, and not DFT (174 atoms): 6 s on one shared H100.", "r²SCAN relaxation and single point, in our DFT code, 6 runs (174 atoms): 189 to 570 s each on 8 vCPUs (AMD EPYC, AMD EPYC 9755, Intel Xeon).", "single points in HSE06, DD-PBE0, HISS, with the search for lower states, in our DFT code, 2 runs (174 atoms): 39 to 53 s each on one H100.", "HSE06 relaxation and single point, in our DFT code, 3 runs (174 atoms): 24 to 47 s each on one H100.", "r²SCAN force constants by finite differences, in our DFT code, 4 runs (174 atoms): 204 to 610 s each on 8 vCPUs (AMD EPYC, AMD EPYC 9755, Intel Xeon).", "the molecule F₂ in each method, with its modes, in our DFT code (2 atoms): 262 s on 8 vCPUs (AMD EPYC 9755).", "the molecule O₂ in each method, in our DFT code (2 atoms): 76 s on one H200.", "single points in HSE06, DD-PBE0, HISS, with the search for lower states, in our DFT code, 2 runs (174 atoms): 1,233 to 1,539 s each on 16 vCPUs (AMD EPYC 9755, Intel Xeon).", "rough r²SCAN relaxations of a search, in our DFT code (174 atoms): 39 s on 8 vCPUs (AMD EPYC).", "HSE06 relaxation and single point, in our DFT code (174 atoms): 1,966 s on 16 vCPUs (Intel Xeon).", "single points in r²SCAN, HSE06, DD-PBE0, HISS, with the search for lower states, in our DFT code (174 atoms): 3,506 s on 32 vCPUs (AMD EPYC).", "single points in HSE06, with the search for lower states, in our DFT code (174 atoms): 49 s on one H100."]}